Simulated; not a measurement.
{"formula": "BaPt4Au8", "space_group": "I4/mmm", "property": "Bader charges", "method": {"name": "r²SCAN, with Bader's analysis of the density", "program": "our DFT code", "known_error": "In our tests on over 100 crystals, our DFT code's and VASP's mean charges of an element differed by 0.01 e in the median, and by about 0.3 e at most, in perchlorates, where our DFT code's match a calculation with all the electrons."}, "notes": ["Sites are numbered by element in the order of the structure's list, and are given only where an element's atoms differ by 0.05 e or more.", "A Bader charge is not an oxidation state: in a salt it's usually smaller, and in an alloy it also counts how the atoms share the space.", "Our own script averages the atoms' charges, and gives any maximum of the density on a bond between two like atoms of a non-metal or metalloid to those atoms.", "Electrons between the atoms, as in an electride, count as an atom's unless the density has a maximum there.", "The values leave out spin–orbit coupling."], "values": {"mean_charges_e": {"Ba": 1.41, "Pt": -0.21, "Au": -0.07}, "charges_of_unlike_sites_e": {"Au1": -0.02, "Au2": -0.12}, "mean_basin_volumes_Å3": {"Ba": 22.3, "Pt": 17.7, "Au": 19.0}}, "structure": {"cell": {"a": 9.381, "c": 5.565}, "sites": [["Ba", "2a", 0, 0, 0], ["Pt", "8f", 0.25, 0.25, 0.25], ["Au", "8i", 0.3435, 0, 0], ["Au", "8j", 0.2735, 0.5, 0]], "relaxed_in": "r²SCAN", "starting_structure": "a calculated one from the Alexandria database"}, "ground_state": {"method": "r²SCAN", "program": "our DFT code", "energy_above_hull_meV_per_atom": 21, "magnetic_order": "none"}, "run_times": {"this_property": ["Our DFT code, r²SCAN single point with Bader charges (13 atoms, 360 k-points): 70 s on 4 vCPUs (Intel Xeon)."]}}